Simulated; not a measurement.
{"formula": "Y6Ir2Te3Se", "space_group": "C2/m", "property": "relaxed structure and formation energy", "method": {"name": "r²SCAN+rVV10", "program": "our DFT code"}, "notes": ["DFT took every step of the relaxation. No distortion of lower symmetry was looked for, except any that an order of spins or orbitals brings, so the crystal may be unstable against one.", "The values with spin–orbit coupling rest on a further run, with no atom moved. All the others leave it out. In our tests on six compounds, our DFT code and VASP differed by 0.01 eV per atom on average in the coupling's effect on the formation energy.", "The hull is built from a list of measured and predicted phases of these elements, in the same method. Most of those were relaxed by a learned potential and then loosely by DFT, which in a few left the potential's cell as it was.", "In our tests the cohesive energies of 22 transition metals missed by 0.4 eV per atom on average, and a compound carries its elements' errors in proportion.", "The states at the Fermi level are averaged over about 0.1 eV.", "A label such as Y1 counts that element's sites, in the structure's order.", "The formation energy is relative to hcp Y (ferromagnetic in r²SCAN+rVV10, unlike the real metal; the moments lower that metal by about 40 meV per Y atom), fcc Ir, trigonal Te and trigonal Se.", "Our list of phases has no other structure of this formula, so none was compared."], "caution": "Some of these results are doubtful; see the notes after them.", "values": {"formation_energy_eV_per_atom": -1.444, "energy_above_hull_meV_per_atom": 21, "cohesive_energy_eV_per_atom": 5.73, "band_gap_eV": 0.0, "states_at_fermi_level_per_eV_per_atom": 0.33, "unenhanced_sommerfeld_coefficient_mJ_per_K2_per_mol_of_atoms": 0.77, "density_g_per_cm3": 7.16, "volume_Å3_per_atom": 26.68, "magnetic_order": "none", "formation_energy_with_spin_orbit_eV_per_atom": -1.431, "band_gap_with_spin_orbit_eV": 0.0, "states_at_fermi_level_with_spin_orbit_per_eV_per_atom": 0.26, "dimensions_of_bonding": 3, "is_polar": false, "nearest_neighbours_Å": {"Y–Ir": 2.71, "Y–Se": 2.92, "Y–Te": 3.09}, "neighbours": {"Y1": "2 Ir at 2.76 Å, 1 Se at 3.03 Å and 3 Te at 3.18 Å", "Y2": "3 Ir at 2.80 Å and 3 Te (1 at 3.15 and 2 at 3.25 Å)", "Y3": "1 Ir at 2.71 Å, 2 Se at 2.92 Å and 3 Te (2 at 3.09 and 1 at 3.19 Å)", "Ir": "6 Y (1 at 2.71, 2 at 2.76 and 3 at 2.80 Å) [octahedron, angles 84 to 97°]", "Te1": "6 Y (4 at 3.09 and 2 at 3.15 Å) [TeY₆ octahedron, angles 79 to 101°]", "Te2": "6 Y (3 at 3.18, 1 at 3.19 and 2 at 3.25 Å) [TeY₆ octahedron, angles 75 to 99°]", "Se": "6 Y (4 at 2.92 and 2 at 3.03 Å) [SeY₆ octahedron, angles 80 to 100°]"}, "shortest_distances_of_other_pairs_Å": {"Y–Y": 3.72, "Ir–Ir": 4.0}, "lowest_mixture_of_other_formulas": [{"formula": "Y6IrTe5", "space_group": "C2/m", "share_of_atoms": 0.6, "formation_energy_eV_per_atom": -1.528, "structure_is_by_analogy": true}, {"formula": "YIr", "space_group": "Pm-3m", "share_of_atoms": 0.2, "formation_energy_eV_per_atom": -0.84, "structure_is_from": "the Materials Project"}, {"formula": "Y6IrSe5", "space_group": "C2/m", "share_of_atoms": 0.2, "formation_energy_eV_per_atom": -1.902, "structure_is_from": "Alexandria"}], "energy_above_that_mixture_meV_per_atom": 21}, "structure": {"cell": {"a": 18.706, "b": 4.143, "c": 8.604, "beta": 106.21}, "sites": [["Y", "4i", 0.1683, 0, 0.6319], ["Y", "4i", 0.1746, 0, 0.0674], ["Y", "4i", 0.4816, 0, 0.252], ["Ir", "4i", 0.3306, 0, 0.1547], ["Te", "2a", 0, 0, 0], ["Te", "4i", 0.3409, 0, 0.6535], ["Se", "2c", 0, 0, 0.5]], "relaxed_in": "r²SCAN+rVV10", "before_relaxation": {"source": "a calculated one from the Alexandria database", "space_group": "C2/m", "cell": {"a": 18.838, "b": 4.168, "c": 8.674, "beta": 106.28}, "sites": [["Y", "4i", 0.1684, 0, 0.6316], ["Y", "4i", 0.1743, 0, 0.0684], ["Y", "4i", 0.4824, 0, 0.2524], ["Ir", "4i", 0.3306, 0, 0.1543], ["Te", "2a", 0, 0, 0], ["Te", "4i", 0.3409, 0, 0.6531], ["Se", "2c", 0, 0, 0.5]]}}, "notes_on_the_results": {"notes": ["Through its 3 Te and 1 Se, Y1 shares edges with 5 Y, and corners with 10 Y (Y–Se/Te–Y 75 to 180°). Through its 3 Te, Y2 shares edges with 3 Y, and corners with 9 Y (Y–Te–Y 75 to 180°). Through its 3 Te and 2 Se, Y3 shares edges with 8 Y, and corners with 9 Y (Y–Se/Te–Y 79 to 180°). That count leaves out Ir.", "Started from a learned potential's guess instead, DFT relaxes the crystal into another form, which isn't clearly lower.", "No lower state came from starting with parallel spins."], "on_the_method": {"known_error": "On compounds with a large volume per atom in our tests, it missed measured formation enthalpies by 0.06 eV per atom and volumes by 1.7% on average. Its competing phases and elements may have used any of our builds. Put on one zero, their energies agreed within 0.13 meV per atom in nine of ten, but about one magnetic run in fifty ended in another state."}}, "run_times": {"relaxation_and_ground_state": ["The learned potential PET-MAD, first guess at the structure, which DFT may not use (12 atoms): 12 s on 4 vCPUs (AMD EPYC).", "Our DFT code, r²SCAN+rVV10 single point, 2 runs (12 atoms, 36 k-points, spin-polarised): 22 to 23 s each on 4 vCPUs (AMD EPYC).", "Our DFT code, r²SCAN+rVV10 single point, 8 runs (12 atoms): from 7 s (135 k-points, light settings) to 20 s (288 k-points) on 16 vCPUs (AMD EPYC), summing to 1.7 min.", "Our DFT code, r²SCAN+rVV10 relaxation, 3 runs (12 atoms): from 16 s (60 k-points, 5 steps) to 24 s (135 k-points, 8 steps) on 16 vCPUs (AMD EPYC), summing to 60 s.", "Our DFT code, r²SCAN+rVV10 single point with band energies (12 atoms, 160 k-points, bands at 225 k-points): 25 s on 16 vCPUs (AMD EPYC).", "Our DFT code, r²SCAN+rVV10 single point with density of states (12 atoms, 80 k-points, 640-point k-mesh for the density of states): 19 s on 16 vCPUs (AMD EPYC).", "Our DFT code, r²SCAN+rVV10+SOC single point with density of states (12 atoms, 80 k-points, 640-point k-mesh for the density of states): 68 s on 16 vCPUs (AMD EPYC).", "Together these used 77 vCPU-minutes."]}}